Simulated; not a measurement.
{"formula": "BiAuSeS", "space_group": "R3m", "property": "electric field gradients and quadrupole couplings", "method": {"name": "r²SCAN+rVV10", "program": "dft", "known_error": "These runs use's own PAW data, which differ from the ground state's."}, "notes": ["Spin–orbit coupling is left out, which can move the gradients at and beside Bi and Au. In our tests it moved some heavy elements' by next to nothing, and Bi's in Bi₂Se₃ by over half.", "The remaining notes are on the crystal's structure and ground state.", "Without spin–orbit coupling, the gap in r²SCAN+rVV10 of a compound of Pb, Bi or Po can be far wider than the real one, as it is in PbTe and Bi₂Te₃.", "With spin–orbit coupling a gap in r²SCAN+rVV10 is usually too narrow, so it needn't be nearer the real one than the gap without."], "values": {"sites": {"Bi": {"Vzz_1e21_V_per_m2": 2.99, "asymmetry": 0.0, "Vzz_axis": "along c", "isotope": "209Bi", "quadrupole_coupling_size_MHz": 30.5, "highest_NQR_line_MHz": 5.08}, "Au": {"Vzz_1e21_V_per_m2": -44.4, "asymmetry": 0.0, "isotope": "197Au", "quadrupole_coupling_size_MHz": 587, "highest_NQR_line_MHz": 293}, "Se": {"Vzz_1e21_V_per_m2": 8.87, "asymmetry": 0.0}, "S": {"Vzz_1e21_V_per_m2": 4.02, "asymmetry": 0.0, "isotope": "33S", "quadrupole_coupling_size_MHz": 6.74, "highest_NQR_line_MHz": 3.37}}}, "structure": {"cell": {"a": 4.242, "c": 22.924}, "sites": [["Bi", "3a", 0, 0, 0], ["Au", "3a", 0, 0, 0.4933], ["Se", "3a", 0, 0, 0.5974], ["S", "3a", 0, 0, 0.3946]], "relaxed_in": "r²SCAN+rVV10", "starting_structure": "a calculated one from the Alexandria database"}, "ground_state": {"method": "r²SCAN+rVV10", "program": "dft", "energy_above_hull_meV_per_atom": 126, "magnetic_order": "none"}, "notes_on_the_results": {"notes": ["The gradients are for atoms at rest. Vzz is the tensor's principal value of largest size. A coupling is the size of eQVzz/h, for the isotope's tabulated quadrupole moment Q (Stone, IAEA, INDC(NDS)-0833, 2021, and for Bi arXiv:2503.19488).", "By Löwdin's projections in the DFT code, Bi's p orbital along the axis of Vzz holds 0.73 electrons, and the two across it 0.74 each on average. These counts move charge from anions to cations, so they compare only between sites with like neighbours, and to about 0.03 electron. In our tests an imbalance of under 0.2 electron followed the gradient poorly.", "The gradient at Au is less sure than the known error says. Those of linear gold(I) were 11 to 38% too small, and those of square-planar gold(III) up to 1.9 mm/s off, most of all where the measured one is near zero."]}, "run_times": {"this_property": ["r²SCAN+rVV10 single point with electric field gradients (4 atoms, 392 k-points): 10 s on 4 vCPUs (Intel Xeon).", "r²SCAN+rVV10 single point (4 atoms, 392 k-points): 12 s on 4 vCPUs (AMD EPYC).", "Together these used 88 vCPU-seconds."]}}